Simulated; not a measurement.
{"formula": "Rb2Pb(CO3)2", "space_group": "R-3m", "property": "Bader charges", "method": {"name": "r²SCAN, with Bader's analysis of the density", "program": "our DFT code", "known_error": "In our tests on over 100 crystals, our DFT code's and VASP's mean charges of an element differed by 0.01 e in the median, and by about 0.3 e at most, in perchlorates, where our DFT code's match a calculation with all the electrons."}, "notes": ["A Bader charge is not an oxidation state: in a salt it's usually smaller, and in an alloy it also counts how the atoms share the space.", "Our own script averages the atoms' charges, and gives any maximum of the density on a bond between two like atoms of a non-metal or metalloid to those atoms.", "The values leave out spin–orbit coupling.", "The remaining notes are on the crystal's structure and ground state.", "The gap in r²SCAN is typically 20 to 30% too narrow, by our tests.", "With spin–orbit coupling a gap in r²SCAN is usually too narrow, so it needn't be nearer the real one than the gap without."], "structure": {"cell": {"a": 5.59, "c": 19.659}, "sites": [["Rb", "6c", 0, 0, 0.2055], ["Pb", "3a", 0, 0, 0], ["C", "6c", 0, 0, 0.4153], ["O", "18h", 0.1334, 0.8666, 0.5839]], "relaxed_in": "r²SCAN", "starting_structure": "a calculated one, made by putting other elements into a structure from the Materials Project or the Crystallography Open Database and relaxing it with the learned potential PET-OMat"}, "values": {"mean_charges_e": {"Rb": 0.88, "Pb": 1.54, "C": 2.33, "O": -1.33}, "mean_basin_volumes_Å3": {"Rb": 24.4, "Pb": 22.8, "C": 3.6, "O": 16.4}}, "ground_state": {"method": "r²SCAN", "program": "our DFT code", "energy_above_hull_meV_per_atom": 16, "magnetic_order": "none"}, "run_times": {"this_property": ["Our DFT code, r²SCAN single point with Bader charges (11 atoms, 245 k-points): 7 s on 4 vCPUs (AMD EPYC)."]}}